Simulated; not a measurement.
{"series": "A molecule breaks one of a surface atom's bonds (the etchant: H₂O; the proton's relay: NH₃; the surface: Ge(100)-(2×1), with one H on each dimer atom; the site: 1; the atom's end groups: (OH); the atom's bonds to the solid: 3; the kind of bond: one to the solid)", "what_changes": "the bond", "about": "These values are gathered from the members' own records, and the series may have further members that aren't given here. A pair of members is compared in the methods that have both. The methods disagree on it if two put it in opposite orders, each by more than any stated margin, and it's otherwise too close to tell if one is within that margin. Signs are counted likewise. A percentage is null where the mean size is within the margin. Agreement between methods doesn't show that they're right.", "quantities": [{"quantity": "the adsorption energy, in eV", "methods_and_checks": ["Plane-wave PAW DFT on slabs in VASP 6.6.1, with no zero-point terms. A learned potential proposed the structures, r²SCAN+rVV10 converged them, and any other method is a single point on those. Where 17 saddles from the same search were set against experiments, mostly for small molecules on silicon and metals, r²SCAN+rVV10's energy from the gas was off by 0.38 eV on average (70% of their mean size), and too low in 16. Against seven measured activation energies of eliminations from silanes, halodisilanes and germanes in the gas, r²SCAN+rVV10 with zero-point terms was off by 0.18 eV on average (8%), and missed our mark on the changes between like reactions (0.28 eV off, or about 100% of their mean size). On those molecules ωB97M-V (7%) and CCSD(T) (5%) met our marks. The highest step of one atom's removal didn't predict the measured activation energies of eight whole etches of Si and SiO₂, and missed our mark. Three of those, all by halogens or their atoms, had a stage for which no path to a stable product was found, and the other five were off by 0.8 eV on average (about 80%). These checks, and any counts of repeated searches, are from calculations in our DFT code, another code. The quickest 26 of 28 steps that were searched afresh in both codes had the same sort of outcome, though in one a search found only a part of the path. Their r²SCAN+rVV10 barriers and other energies differed by a mean 0.018 eV (under 2%), and by at most 0.05 eV but for two reaction energies (0.13 and 0.28 eV), whose searches probably found different products. The other 2 weren't compared. RPBE has no dispersion term, so can put a state that dispersion binds, as it does a large adsorbed molecule, far too high. The methods' agreement is therefore also counted without it. A value “on a cluster” is a hybrid's on the slab, corrected to the named method on a cluster that is cut from it, and so isn't independent of that hybrid's."], "members": [{"member": "to *Ge (a back bond)", "note": "Its own record lists a doubt.", "r²SCAN+rVV10": -1.09, "HSE06-D3(BJ)": -1.04, "rev-vdW-DF2": -1.02, "RPBE": -0.27, "ωB97M-V on a cluster": -0.98}, {"member": "to *GeH (a dimer bond)", "note": "Its own record lists a doubt.", "r²SCAN+rVV10": -1.02, "HSE06-D3(BJ)": -0.96, "rev-vdW-DF2": -0.96, "RPBE": -0.27, "ωB97M-V on a cluster": -0.91}], "agreement": {"margin": 0.03, "all methods but RPBE and ωB97M-V on a cluster": {"on_each_member's_sign": {"agree": 2, "disagree": 0}, "on_each_pair's_order": {"agree": 1, "disagree": 0}}, "all methods": {"on_each_member's_sign": {"agree": 2, "disagree": 0}, "on_each_pair's_order": {"agree": 0, "disagree": 0, "too_close_to_tell": 1}}, "HSE06-D3(BJ) against r²SCAN+rVV10": {"on_each_member's_sign": {"agree": 2, "disagree": 0}, "on_each_pair's_order": {"agree": 1, "disagree": 0}, "mean_difference": 0.055, "mean_absolute_difference_as_percent_of_the_mean_size": 5.2, "mean_absolute_difference_in_changes_between_members_as_percent_of_their_mean_size": 14.3}, "rev-vdW-DF2 against r²SCAN+rVV10": {"on_each_member's_sign": {"agree": 2, "disagree": 0}, "on_each_pair's_order": {"agree": 1, "disagree": 0}, "mean_difference": 0.065, "mean_absolute_difference_as_percent_of_the_mean_size": 6.2, "mean_absolute_difference_in_changes_between_members_as_percent_of_their_mean_size": 14.3}, "RPBE against r²SCAN+rVV10": {"on_each_member's_sign": {"agree": 2, "disagree": 0}, "on_each_pair's_order": {"agree": 0, "disagree": 0, "too_close_to_tell": 1}, "mean_difference": 0.785, "mean_absolute_difference_as_percent_of_the_mean_size": 74.4, "mean_absolute_difference_in_changes_between_members_as_percent_of_their_mean_size": 100.0}, "ωB97M-V on a cluster against r²SCAN+rVV10": {"on_each_member's_sign": {"agree": 2, "disagree": 0}, "on_each_pair's_order": {"agree": 1, "disagree": 0}, "mean_difference": 0.11, "mean_absolute_difference_as_percent_of_the_mean_size": 10.4, "mean_absolute_difference_in_changes_between_members_as_percent_of_their_mean_size": 0.0}}}, {"quantity": "the reaction energy, in eV", "methods_and_checks": ["Plane-wave PAW DFT on slabs in VASP 6.6.1, with no zero-point terms. A learned potential proposed the structures, r²SCAN+rVV10 converged them, and any other method is a single point on those. Where 17 saddles from the same search were set against experiments, mostly for small molecules on silicon and metals, r²SCAN+rVV10's energy from the gas was off by 0.38 eV on average (70% of their mean size), and too low in 16. Against seven measured activation energies of eliminations from silanes, halodisilanes and germanes in the gas, r²SCAN+rVV10 with zero-point terms was off by 0.18 eV on average (8%), and missed our mark on the changes between like reactions (0.28 eV off, or about 100% of their mean size). On those molecules ωB97M-V (7%) and CCSD(T) (5%) met our marks. The highest step of one atom's removal didn't predict the measured activation energies of eight whole etches of Si and SiO₂, and missed our mark. Three of those, all by halogens or their atoms, had a stage for which no path to a stable product was found, and the other five were off by 0.8 eV on average (about 80%). These checks, and any counts of repeated searches, are from calculations in our DFT code, another code. The quickest 26 of 28 steps that were searched afresh in both codes had the same sort of outcome, though in one a search found only a part of the path. Their r²SCAN+rVV10 barriers and other energies differed by a mean 0.018 eV (under 2%), and by at most 0.05 eV but for two reaction energies (0.13 and 0.28 eV), whose searches probably found different products. The other 2 weren't compared. RPBE has no dispersion term, so can put a state that dispersion binds, as it does a large adsorbed molecule, far too high. The methods' agreement is therefore also counted without it. A value “on a cluster” is a hybrid's on the slab, corrected to the named method on a cluster that is cut from it, and so isn't independent of that hybrid's."], "members": [{"member": "to *Ge (a back bond)", "note": "Its own record lists a doubt.", "r²SCAN+rVV10": 0.36, "HSE06-D3(BJ)": 0.54, "rev-vdW-DF2": 0.43, "RPBE": 0.85, "ωB97M-V on a cluster": 0.45}, {"member": "to *GeH (a dimer bond)", "note": "Its own record lists a doubt.", "r²SCAN+rVV10": -0.27, "HSE06-D3(BJ)": -0.15, "rev-vdW-DF2": -0.16, "RPBE": 0.33, "ωB97M-V on a cluster": -0.29}], "agreement": {"margin": 0.03, "all methods but RPBE and ωB97M-V on a cluster": {"on_each_member's_sign": {"agree": 2, "disagree": 0}, "on_each_pair's_order": {"agree": 1, "disagree": 0}}, "all methods": {"on_each_member's_sign": {"agree": 1, "disagree": 1}, "on_each_pair's_order": {"agree": 1, "disagree": 0}}, "HSE06-D3(BJ) against r²SCAN+rVV10": {"on_each_member's_sign": {"agree": 2, "disagree": 0}, "on_each_pair's_order": {"agree": 1, "disagree": 0}, "mean_difference": 0.15, "mean_absolute_difference_as_percent_of_the_mean_size": 47.6, "mean_absolute_difference_in_changes_between_members_as_percent_of_their_mean_size": 9.5}, "rev-vdW-DF2 against r²SCAN+rVV10": {"on_each_member's_sign": {"agree": 2, "disagree": 0}, "on_each_pair's_order": {"agree": 1, "disagree": 0}, "mean_difference": 0.09, "mean_absolute_difference_as_percent_of_the_mean_size": 28.6, "mean_absolute_difference_in_changes_between_members_as_percent_of_their_mean_size": 6.3}, "RPBE against r²SCAN+rVV10": {"on_each_member's_sign": {"agree": 1, "disagree": 1}, "on_each_pair's_order": {"agree": 1, "disagree": 0}, "mean_difference": 0.545, "mean_absolute_difference_as_percent_of_the_mean_size": 173.0, "mean_absolute_difference_in_changes_between_members_as_percent_of_their_mean_size": 17.5}, "ωB97M-V on a cluster against r²SCAN+rVV10": {"on_each_member's_sign": {"agree": 2, "disagree": 0}, "on_each_pair's_order": {"agree": 1, "disagree": 0}, "mean_difference": 0.035, "mean_absolute_difference_as_percent_of_the_mean_size": 17.5, "mean_absolute_difference_in_changes_between_members_as_percent_of_their_mean_size": 17.5}}}]}